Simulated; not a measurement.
{"formula": "RbSc(SeO3)2", "space_group": "P6_3mc", "property": "electronic permittivity and Born charges", "method": {"name": "HSE06 perturbation theory, with the ions held, on the structure from r²SCAN", "program": "dft", "known_error": "In our tests of HSE06 on 19 crystals without moments, the electronic permittivity was typically 2% from the measured one, and at worst 35% too low."}, "notes": ["The indices and the reflectance, at normal incidence, hold well below the gap and above the vibrations, and the polarisability is by Clausius and Mossotti's relation. A single permittivity is a mean over directions, and the single index and the reflectance follow from the mean electronic permittivity. The principal indices are listed lowest first, and the birefringence is their spread.", "Tensors have x along a and y in the plane of a and b, and a Born tensor is that of the atom at its site's listed position, with a row for each direction of the field. An element's sites are numbered in the structure's order.", "The structure's stability wasn't tested in HSE06.", "The remaining notes are on the crystal's structure and ground state.", "The gap in r²SCAN is typically 20 to 30% too narrow, by our tests."], "structure": {"cell": {"a": 5.622, "c": 12.263}, "sites": [["Rb", "2b", "1/3", "2/3", 0], ["Sc", "2b", "1/3", "2/3", 0.3092], ["Se", "2a", 0, 0, 0.3441], ["Se", "2b", "1/3", "2/3", 0.6527], ["O", "6c", 0.1559, 0.8441, 0.4084], ["O", "6c", 0.4904, 0.5096, 0.7119]], "relaxed_in": "r²SCAN", "starting_structure": "a measured one from the Crystallography Open Database"}, "values": {"electronic_permittivity": 2.97, "refractive_index": 1.72, "principal_refractive_indices": [1.583, 1.788, 1.788], "birefringence": 0.205, "reflectance_below_the_gap": 0.07, "electronic_polarisability_Å3_per_formula_unit": 15.9, "electronic_permittivity_tensor": [[3.2, 0, 0], [0, 3.2, 0], [0, 0, 2.51]], "born_charges_e": [{"site": "Rb", "mean": 1.26, "tensor": [[1.23, 0, 0], [0, 1.23, 0], [0, 0, 1.33]]}, {"site": "Sc", "mean": 4.35, "tensor": [[5.02, 0, 0], [0, 5.02, 0], [0, 0, 3.01]]}, {"site": "Se1", "mean": 2.64, "tensor": [[3.37, 0, 0], [0, 3.37, 0], [0, 0, 1.17]]}, {"site": "Se2", "mean": 2.98, "tensor": [[3.48, 0, 0], [0, 3.48, 0], [0, 0, 1.99]]}, {"site": "O1", "mean": -1.79, "tensor": [[-2.62, 0.86, -0.32], [0.86, -1.62, 0.18], [0.1, -0.06, -1.13]]}, {"site": "O2", "mean": -1.95, "tensor": [[-2.84, 1.02, -1.31], [1.02, -1.66, 0.76], [-0.47, 0.27, -1.37]]}]}, "ground_state": {"method": "r²SCAN", "program": "dft", "energy_above_hull_meV_per_atom": 0, "magnetic_order": "none"}, "run_times": {"this_property": ["HSE06 single point (20 atoms, 18 k-points): 21 s on 16 vCPUs (AMD EPYC).", "HSE06 DFPT permittivity and Born charges with their ground state (20 atoms, 18 k-points, further k-points of its own for the field's response): 52 s on 32 vCPUs (AMD EPYC).", "Together these used 33 vCPU-minutes."]}}